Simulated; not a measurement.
{"conductor": "Rh (fcc)", "boundary": "Σ51 (551)[1-10] symmetric tilt boundary", "disorientation_deg": 16.1, "series": ["The resistance of grain boundaries in Rh (fcc): symmetric tilt about [1-10]", "The resistance of the Σ51 (551)[1-10] symmetric tilt boundary in cubic conductors"], "method": "Landauer transmission at zero bias between two semi-infinite perfect crystals, from plane-wave PAW DFT in our DFT code, in r²SCAN, PBEsol and LAK (the meta-GGA of Lebeda, Aschebrock and Kümmel), all on one structure. The junction's potential comes from a slab of 91 atoms, with about 15 Å or more of each crystal, k-points that span 38 Å or more, a Gaussian smearing of 0.1 eV and no search for lower electronic states. The program then solved that slab again with Fermi–Dirac occupations at 300 K, on k-points that it chose for an error of 1% in the resistance (177 inequivalent ones in r²SCAN, where the table of runs counts the first run's). Each crystal's potential comes from a bulk run of its own. The plane waves fade out smoothly around 450 eV in r²SCAN, 360 eV in PBEsol and 570 eV in LAK. The conductance per area, G, is averaged over the electrons' energies at 300 K, with the atoms at rest, and is summed over 396 inequivalent k-points in r²SCAN, which the program refined. With G₁ and G₂ the perfect crystals' ballistic conductances, the specific resistance is 1/G − (1/G₁ + 1/G₂)/2, a formula that takes the arriving electrons' directions to be randomised. 1 fΩ m² is 10⁻¹⁵ Ω m².", "structure_found_by": "The clean boundary is flat, ordered and at 0 K. 1,090 trials on interatomic potentials, ranked by the learned potential PET-MAD, proposed its forms. r²SCAN relaxed the best in a periodic bicrystal, whose boundaries are about 12 Å apart, and this is the lowest that ended soundly, or the simplest that ties with it. It was then set between two perfect crystals at r²SCAN's lattice, which were held at the offset of that bicrystal's grains, and r²SCAN relaxed the 19 Å between them again, in a slab with about 7 Å or more of each.", "tests": "On 15 ordered grain boundaries in 11 conductors, 25 Å of each crystal in the slab changed the resistance by at most 0.5%. Relaxing a region about 10 Å thicker around each of those boundaries changed its resistance by at most 2%. As a second code, SIESTA with TBtrans repeated 200 of our smaller ordered boundaries in PBEsol, on the same structures and by the same formula. Of those, 95 had a guest, and 183 were drawn at random. It gave no result on 2 more. Our DFT code's whole resistance differed from SIESTA's by a median 1.3%, and by at most 20%.", "lab_check": "This method missed its lab check. As a share of what measured polycrystals show for each boundary crossed, which is itself uncertain by up to twofold, the median resistance of clean coincidence boundaries was about 90% in Al, 20% in Cu and 20% in Ni. Against less certain measurements it was about 50% in Au and 80% in Mo. Aluminium's coherent twin resisted 9 times as much as in its one measurement, in each of two programs. Earlier studies by this method missed too, as real boundaries in bulk metals resisted more than the calculated ones.", "results": {"r²SCAN": {"specific_resistance_fOhm_m2": 0.412, "conductance_per_fOhm_m2": 1.182, "perfect_crystal's_ballistic_conductance_per_fOhm_m2": 2.31, "percent_of_channels_reflected": 48.7, "program's_estimate_of_the_k_sum's_error_in_the_conductance_percent": 0.9}, "PBEsol": {"specific_resistance_fOhm_m2": 0.418, "conductance_per_fOhm_m2": 1.169, "perfect_crystal's_ballistic_conductance_per_fOhm_m2": 2.29, "percent_of_channels_reflected": 48.9, "program's_estimate_of_the_k_sum's_error_in_the_conductance_percent": 0.9}, "LAK": {"specific_resistance_fOhm_m2": 0.4, "conductance_per_fOhm_m2": 1.207, "perfect_crystal's_ballistic_conductance_per_fOhm_m2": 2.33, "percent_of_channels_reflected": 48.2, "program's_estimate_of_the_k_sum's_error_in_the_conductance_percent": 1.0}}, "range_across_methods_as_percent_of_their_mean": 4.6, "resistivity_that_one_such_boundary_across_a_line_every_10_nm_would_add_uOhm_cm": {"r²SCAN": 4.12, "PBEsol": 4.18, "LAK": 4.0}, "copper_calculated_likewise": {"boundary": "Σ51 (551)[1-10] symmetric tilt boundary", "specific_resistance_fOhm_m2": {"r²SCAN": 0.123, "PBEsol": 0.122, "LAK": 0.125}, "this_boundary's_over_that": {"r²SCAN": 3.3, "PBEsol": 3.4, "LAK": 3.2}}, "the_boundary": {"about": "In r²SCAN, for the clean boundary in the periodic bicrystal. A bond joins atoms within 3.24 Å. An atom is disturbed if its neighbours lie, as a root mean square, over a tenth of the shortest bond from their places in either grain.", "lattice_constants_A": [3.801, 3.801, 3.801], "energy_J_m2": 1.31, "excess_volume_A3_per_A2": 0.24, "repeat's_area_A2": 25.8, "the_boundary's_plane_is": "a mirror", "disturbed_atoms_per_nm2": 42.7, "net_bonds_missing_per_nm2": 27.1, "shortest_distances_A": {"bicrystal": {"Rh–Rh": 2.37}, "bulk": {"Rh–Rh": 2.69}}}, "its_electrons": {"method": "r²SCAN", "percent_reflected_at_0.15_eV_below_the_Fermi_level_at_it_and_0.15_eV_above": [49, 49, 47], "least_and_most_Bader_charge_e": {"between_the_crystals": {"Rh": [-0.03, 0.05]}, "in_the_lower_crystal": {"Rh": 0.0}}}, "structure": {"repeat_in_the_plane_A": [[2.6874, 0.0, 0.0], [-1.3437, 9.5961, 0.0]], "lower_crystal": {"fills_the_heights_below_A": 3.05, "vectors_A": [[-2.6874, 0.0, 0.0], [-1.3437, -9.5961, 0.0], [0.0, -3.7632, 0.5322]], "atoms_A": [["Rh", 0.0, 1.882, 5.977]]}, "atoms_between_A": [["Rh", 0.0, 1.503, 3.307], ["Rh", 1.344, 7.34, 3.853], ["Rh", 1.344, 3.581, 4.38], ["Rh", 0.0, 9.414, 4.912], ["Rh", 0.0, 5.652, 5.444], ["Rh", 0.0, 1.877, 5.955], ["Rh", 1.344, 7.72, 6.513], ["Rh", 1.344, 3.952, 7.023], ["Rh", 1.344, 0.176, 7.583], ["Rh", 0.0, 6.035, 8.113], ["Rh", 0.0, 2.262, 8.598], ["Rh", 1.344, 8.102, 9.233], ["Rh", 1.344, 4.326, 9.659], ["Rh", 1.344, 0.59, 10.21], ["Rh", 0.0, 6.342, 10.735], ["Rh", 0.0, 2.701, 11.222], ["Rh", 0.0, 0.411, 12.485], ["Rh", 1.344, 7.644, 12.485], ["Rh", 1.344, 4.684, 12.485], ["Rh", 0.0, 2.701, 13.749], ["Rh", 0.0, 6.342, 14.236], ["Rh", 1.344, 0.59, 14.761], ["Rh", 1.344, 4.326, 15.312], ["Rh", 1.344, 8.102, 15.738], ["Rh", 0.0, 2.262, 16.373], ["Rh", 0.0, 6.035, 16.858], ["Rh", 1.344, 0.176, 17.388], ["Rh", 1.344, 3.952, 17.948], ["Rh", 1.344, 7.72, 18.458], ["Rh", 0.0, 1.877, 19.016], ["Rh", 0.0, 5.652, 19.527], ["Rh", 0.0, 9.414, 20.059], ["Rh", 1.344, 3.581, 20.591], ["Rh", 1.344, 7.34, 21.118], ["Rh", 0.0, 1.503, 21.664]], "upper_crystal": {"fills_the_heights_above_A": 21.921, "vectors_A": [[2.6874, 0.0, 0.0], [1.3437, 9.5961, 0.0], [0.0, 3.7632, 0.5322]], "atoms_A": [["Rh", 1.344, 7.715, 18.462]]}}, "run_times": ["r²SCAN relaxation between two leads, in our DFT code (61 atoms): 9 s on one H200.", "r²SCAN transmission in our DFT code (91 atoms): 167 s on one H200.", "PBEsol transmission in our DFT code (91 atoms): 129 s on one H100.", "LAK transmission in our DFT code (91 atoms): 219 s on one H200."]}